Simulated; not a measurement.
{"formula": "PS2F", "space_group": "Pnna", "property": "band gap", "method": {"name": "HSE06, without phonons or spin–orbit coupling, but for the values that name the coupling", "program": "dft", "known_error": "In our tests on 150 semiconductors to which it gave 1 to 4 eV, HSE06 missed the measured gap by 0.3 eV on average, and was up to about 1 eV too narrow in ionic ones."}, "notes": ["HSE06's band edges were sought on its k-mesh, at points where the ground state's bands lie at or near their edges, and where its own levels pointed to a narrower gap. So a place that symmetry doesn't fix is usually taken from those bands, and is only rough.", "Coordinates of k are in the reciprocal axes of the conventional cell."], "values": {"band_gap_eV": 2.85, "gap_type": "indirect", "valence_top_at": "near k = (0.2, 0, 0)", "conduction_bottom_at": "Γ", "least_direct_gap_eV": 3.06, "least_direct_gap_at": "near k = (0.13, 0, 0)", "band_gap_with_spin_orbit_eV": 2.85}, "structure": {"cell": {"a": 5.874, "b": 6.313, "c": 9.114}, "sites": [["P", "4c", 0.25, 0, 0.0492], ["S", "8e", 0.0529, 0.2242, 0.9507], ["F", "4c", 0.25, 0, 0.2233]], "relaxed_in": "r²SCAN+rVV10", "starting_structure": "a calculated one from the Alexandria database"}, "ground_state": {"method": "r²SCAN+rVV10", "program": "dft", "energy_above_hull_meV_per_atom": 112, "band_gap_eV": 2.11, "magnetic_order": "none"}, "notes_on_the_results": {"notes": ["At their nearest, the two edges' k-points lie 0.21 Å⁻¹ apart.", "Spin–orbit coupling doesn't change the gap in r²SCAN on this structure, and so is taken not to change HSE06's.", "The remaining notes are on the crystal's structure and ground state.", "The crystal's relaxation began in space group P2_1/c with 16 atoms in the primitive cell, and ended within 0.03 Å of the higher symmetry of space group Pnna."]}, "run_times": {"this_property": ["HSE06 single point with band energies (16 atoms, 36 k-points, bands at 7 k-points): 21 s on 16 vCPUs (AMD EPYC).", "r²SCAN single point (16 atoms, 36 k-points): 10 s on 4 vCPUs (AMD EPYC).", "r²SCAN single point (16 atoms, 120 k-points): 9 s on 16 vCPUs (AMD EPYC).", "r²SCAN single point with band energies, 2 runs (16 atoms, 36 k-points): 5 s (bands at 85 k-points) and 6 s (bands at 30 k-points) on 16 vCPUs (AMD EPYC).", "r²SCAN single point with band energies (16 atoms, 36 k-points, bands at 24 k-points): 12 s on 4 vCPUs (AMD EPYC).", "r²SCAN+SOC single point with band energies (16 atoms, 36 k-points, with a search for the band edges over many further k-points): 14 s on 16 vCPUs (AMD EPYC).", "Together these used 16 vCPU-minutes.", "Of these, the runs added for a study of the band edges with spin–orbit coupling (methods run: r²SCAN, r²SCAN+SOC) used 11 vCPU-minutes.", "A calculation may also rest on runs that weren't added for it."]}}